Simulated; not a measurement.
{"subject": "A step of wet etching: the Ge–O bond of GeF₃–OSi(OH)₃, attacked in water by H₂O₂, keeping its O–O bond, with 3 further water molecules", "context": "The cluster is a free molecule that stands for one site of a silicate of Ge, with no lattice to hold it. The etchant is met in peroxide baths. Clusters and etchants are crossed systematically, so this needn't be a workable etch, and one step's rate isn't a film's etch rate.", "cluster_smiles": "O[Si](O)(O)[O:2][Ge:1]([F])([F])[F]", "etchant_smiles": "[OH:3]O", "numbered_atoms": "1 is the centre, 2 leaves it, and 3 or an atom like it attacks. Protons on N, O, S and halogens are free to move, so the names are of the starting forms.", "total_charge": 0, "method": {"search": "A learned potential (OrbMol-v2), with a correction for the solvent that we fitted to DFT, searched at random for the complexes, intermediates and saddles, with protons passing directly or by way of the other molecules. It kept only paths on which the named etchant breaks the named bond, though a water may bind the centre too, and which leave the cluster's other bonds whole. So an attack by another of the molecules, on another bond or on a capping group may be faster. Most of that search ran on a quicker network that we taught to copy the potential, which then refined the lowest. All structures are closed shells, so no path by way of radicals, or of the solid's own electrons and holes, was searched.", "structures_and_vibrations": "B3LYP-D4 in PySCF, in a C-PCM continuum of water with SMD's radii (but at least 2 Å for metals), then converged the lowest candidates, followed each saddle downhill to both its ends by relaxations in short steps, and gave the vibrations, by differences of its forces. Its basis is def2-SVP on H to F, and def2-TZVP on heavier atoms without the main groups' f functions, with diffuse functions on N, chalcogens and halogens. Every structure, vibration and energy here is from DFT or beyond. ", "energies": "Final energies are single points by PySCF, in the def2-TZVPD basis with density fitting, in SMD's continuum of water at 25 °C, with SMD18's radii for Br and I and at least 2 Å for each metal. Elements past Kr have def2's scalar-relativistic core potentials, and there is no other relativity, no spin–orbit coupling and no counterpoise correction. The second continuum is C-PCM, with 1.2 times the van der Waals radii (1.32 Å for H, and at least 2.4 Å for metals) and no surface tensions. The values in a vacuum are on the same structures. There most ions with two or more negative charges don't bind their last electrons, which only the basis holds in. CCSD(T) is a composite estimate of its basis limit in a vacuum, with ωB97M-V's solvation energy added: Hartree–Fock in quadruple zeta, MP2's correlation extrapolated from triple and quadruple zeta (both by PySCF), and Psi4's DLPNO-CCSD(T) less its local MP2 in triple zeta, with its normal cut-offs, but for a tight one on pairs and looser ones on triples. The bases are jun-cc-pV(n+d)Z for H, B to F and Al to Cl, cc-pwCVnZ for the d block, and aug-cc-pwCVnZ less its highest diffuse shell for the heavier p block, with core potentials from Cu on. The d block's outer cores and the heavier p block's d shells are correlated, and other cores are frozen. On 14 small reactions of ours, the local approximation was 0.014 eV (0.6% of their mean size) from canonical CCSD(T) on average, and at most 0.04 eV (3%), and bound every complex a little too weakly.", "charges_and_bond_orders": "Charges, Wiberg's bond orders (both in intrinsic atomic orbitals) and frontier levels are ωB97M-V's in SMD. Atoms are numbered by their lines in that point's own structure, and angles are in degrees.", "free_energies": "A free energy adds to each method's energy the zero-point and thermal terms of a rigid rotor and harmonic oscillator, with Grimme's free-rotor entropy for soft modes, at 1 mol/L. Each state is the lowest arrangement that was found for it, with no symmetry number or entropy of conformers, so values are for one bond. Changes of conformer and of hydrogen bonds, the moves of protons away from an intermediate's centre or within the reactants' and products' complexes, and a metal's uptake of water are all taken to be fast.", "barriers_and_rates": "The barrier is the largest rise in free energy along the path, from the separate reactants, their complex, or any intermediate that is reached before that rise's top. B3LYP-D4, with estimated thermal terms, judges which minima off the path are so reached. But where such a minimum seemed deep enough to raise the barrier, and its way in lay within about 30 kJ/mol of that top, ωB97M-V at 25 °C settles it for all methods. Every method's barrier is along the path that is lowest by ωB97M-V, which needn't be its own lowest. Rates are Eyring's, with no tunnelling or recrossing. The continuum is that of pure water at 25 °C at every temperature, which is a rough stand-in for a hot or concentrated bath, and its own entropy is counted in the energy. Bringing molecules together costs a gas's entropy here, so a barrier from the separate reactants probably grows too fast with temperature, by roughly 15 kJ/mol in 100 K, and these rates give no reliable activation energy."}, "known_errors": "These calculations missed their check against measurements, in every method. On 31 measured rates of molecules in water, ωB97M-V's barriers are 13 kJ/mol (17%) off on average, which is over a hundredfold in rate. It orders 49 of 53 clearly different pairs of molecules' rates rightly, but its differences are about as far off as the measured ones are large. Against 19 etch rates of Si, Ge and their compounds, each taken as one site's barrier, it's 27 kJ/mol (30%) off, and orders only 16 of 21 clear pairs rightly, so it doesn't predict selectivities. Its 22 activation energies are 30 kJ/mol (51%) too low on average. No molecule tested an oxidation, fluoride's attack on Si, or any bond of Si or Ge but Si–O, and nothing tested HfO₂, ZrO₂, a low-k film or any III–V compound but AlN. In our own tests, three new searches in place of the one, with an earlier and less thorough way of following them up, moved 102 barriers by 4 kJ/mol (6%) on average, 13 of them by over 10, and by at most 26. Converging and vibrating the structures again in a triple-zeta basis on every atom moved 21 smaller cases' barriers by 1.2 kJ/mol (1.4%) on average, and by at most 4. The forces leave out the grid's response. Adding it, on a finer grid, moved 34 structures' free energies by 0.3 kJ/mol on average (0.4% of a typical barrier), and by at most 3.", "separate_reactants": {"about": "The zero of every level is the cluster alone at 1 mol/L, and the etchant together with its waters at 1 mol/L, each in the continuum.", "cluster": {"centre": "Ge6", "centre's_charge": 2.02, "centre's_neighbours": [{"atoms": "Ge6–O5", "group": "O(Si), which leaves", "length_ang": 1.718, "bond_order": 0.82, "charge": -0.96, "hydrogen_bonds_accepted": 0}, {"atoms": "Ge6–F7", "group": "F", "length_ang": 1.729, "bond_order": 0.68, "charge": -0.54, "hydrogen_bonds_accepted": 0, "angle_from_the_leaving_atom": 113}, {"atoms": "Ge6–F8", "group": "F", "length_ang": 1.729, "bond_order": 0.68, "charge": -0.54, "hydrogen_bonds_accepted": 0, "angle_from_the_leaving_atom": 113}, {"atoms": "Ge6–F9", "group": "F", "length_ang": 1.726, "bond_order": 0.69, "charge": -0.54, "hydrogen_bonds_accepted": 0, "angle_from_the_leaving_atom": 110}], "highest_filled_eV": -11.735, "lowest_empty_eV": 0.111}, "etchant_with_its_waters": {"molecules": "H₂O₂ + 3 H₂O", "highest_filled_eV": -10.452}}, "mechanism": "associative: the centre takes a new group, and the bond breaks afterwards", "lowest_path_found": [{"point": "the reactants' complex", "molecules": "GeSiH₃O₄F₃ + H₂O₂ + 3 H₂O", "free_energy_at_25_C_kJ_per_mol": {"ωB97M-V": 18.5, "PBE0-D3(BJ)": 13.3, "r²SCAN-D4": 10.2, "LC-ωPBE-D3(BJ)": 20.1, "ωB97M-V in C-PCM": 26.8}, "energy_without_thermal_terms_by_ωB97M-V_kJ_per_mol": -48.6, "centre": "Ge6", "centre's_charge": 2.0, "centre's_neighbours": [{"atoms": "Ge6–O5", "group": "O(Si), which leaves", "length_ang": 1.718, "bond_order": 0.84, "charge": -0.95, "hydrogen_bonds_accepted": 0}, {"atoms": "Ge6–F7", "group": "F", "length_ang": 1.731, "bond_order": 0.68, "charge": -0.54, "hydrogen_bonds_accepted": 0, "angle_from_the_leaving_atom": 113}, {"atoms": "Ge6–F8", "group": "F", "length_ang": 1.727, "bond_order": 0.69, "charge": -0.53, "hydrogen_bonds_accepted": 0, "angle_from_the_leaving_atom": 111}, {"atoms": "Ge6–F9", "group": "F", "length_ang": 1.729, "bond_order": 0.68, "charge": -0.54, "hydrogen_bonds_accepted": 0, "angle_from_the_leaving_atom": 114}]}, {"point": "held point 1", "what": "No lower saddle was found for this part, in which Ge6–O13 forms. In its place this is the structure relaxed with Ge6–O13 held apart, from which DFT falls to the bonded side when it's let go.", "force_left_on_that_bond_eV_per_ang": 0.06, "free_energy_at_25_C_kJ_per_mol": {"ωB97M-V": 18.8, "PBE0-D3(BJ)": 14.6, "r²SCAN-D4": 11.4, "LC-ωPBE-D3(BJ)": 20.8, "ωB97M-V in C-PCM": 19.6}, "energy_without_thermal_terms_by_ωB97M-V_kJ_per_mol": -45.8, "centre": "Ge6", "centre's_charge": 2.01, "centre's_neighbours": [{"atoms": "Ge6–O5", "group": "O(Si), which leaves", "length_ang": 1.709, "bond_order": 0.84, "charge": -0.96, "hydrogen_bonds_accepted": 0}, {"atoms": "Ge6–F7", "group": "F", "length_ang": 1.726, "bond_order": 0.69, "charge": -0.54, "hydrogen_bonds_accepted": 0, "angle_from_the_leaving_atom": 111}, {"atoms": "Ge6–F8", "group": "F", "length_ang": 1.731, "bond_order": 0.68, "charge": -0.54, "hydrogen_bonds_accepted": 0, "angle_from_the_leaving_atom": 112}, {"atoms": "Ge6–F9", "group": "F", "length_ang": 1.732, "bond_order": 0.67, "charge": -0.53, "hydrogen_bonds_accepted": 0, "angle_from_the_leaving_atom": 116}, {"atoms": "Ge6–O13", "group": "OH₂", "length_ang": 3.458, "bond_order": 0, "charge": -0.77, "hydrogen_bonds_accepted": 1, "angle_from_the_leaving_atom": 74}]}, {"point": "intermediate 1", "what": "an adduct", "molecules": "GeSiH₅O₅F₃ + H₂O₂ + 2 H₂O", "free_energy_at_25_C_kJ_per_mol": {"ωB97M-V": -22.6, "PBE0-D3(BJ)": -23.0, "r²SCAN-D4": -32.2, "LC-ωPBE-D3(BJ)": -19.3, "ωB97M-V in C-PCM": -13.1}, "energy_without_thermal_terms_by_ωB97M-V_kJ_per_mol": -101.0, "centre": "Ge6", "centre's_charge": 1.91, "centre's_neighbours": [{"atoms": "Ge6–O5", "group": "O(Si), which leaves", "length_ang": 1.754, "bond_order": 0.73, "charge": -0.98, "hydrogen_bonds_accepted": 0}, {"atoms": "Ge6–F7", "group": "F", "length_ang": 1.766, "bond_order": 0.62, "charge": -0.57, "hydrogen_bonds_accepted": 0, "angle_from_the_leaving_atom": 115}, {"atoms": "Ge6–F8", "group": "F", "length_ang": 1.776, "bond_order": 0.6, "charge": -0.57, "hydrogen_bonds_accepted": 1, "angle_from_the_leaving_atom": 117}, {"atoms": "Ge6–F9", "group": "F", "length_ang": 1.793, "bond_order": 0.58, "charge": -0.6, "hydrogen_bonds_accepted": 0, "angle_from_the_leaving_atom": 96}, {"atoms": "Ge6–O13", "group": "OH₂", "length_ang": 1.956, "bond_order": 0.46, "charge": -0.69, "hydrogen_bonds_accepted": 0, "angle_from_the_leaving_atom": 97}]}, {"point": "saddle 1", "what": "Between the two ends of its descents, Ge6–O10 forms.", "unstable_mode_per_cm": "72i", "that_mode_mostly_changes": ["Ge6–O10"], "free_energy_at_25_C_kJ_per_mol": {"ωB97M-V": -10.1, "PBE0-D3(BJ)": -3.8, "r²SCAN-D4": -17.2, "LC-ωPBE-D3(BJ)": -3.6, "ωB97M-V in C-PCM": -11.8}, "energy_without_thermal_terms_by_ωB97M-V_kJ_per_mol": -79.9, "centre": "Ge6", "centre's_charge": 1.89, "centre's_neighbours": [{"atoms": "Ge6–O5", "group": "O(Si), which leaves", "length_ang": 1.769, "bond_order": 0.71, "charge": -0.98, "hydrogen_bonds_accepted": 0}, {"atoms": "Ge6–F7", "group": "F", "length_ang": 1.796, "bond_order": 0.57, "charge": -0.6, "hydrogen_bonds_accepted": 0, "angle_from_the_leaving_atom": 93}, {"atoms": "Ge6–F8", "group": "F", "length_ang": 1.757, "bond_order": 0.62, "charge": -0.58, "hydrogen_bonds_accepted": 0, "angle_from_the_leaving_atom": 111}, {"atoms": "Ge6–F9", "group": "F", "length_ang": 1.792, "bond_order": 0.57, "charge": -0.56, "hydrogen_bonds_accepted": 1, "angle_from_the_leaving_atom": 143}, {"atoms": "Ge6–O10", "group": "OH(O)", "length_ang": 3.04, "bond_order": 0.05, "charge": -0.41, "hydrogen_bonds_accepted": 1, "angle_from_the_leaving_atom": 76}, {"atoms": "Ge6–O14", "group": "OH₂", "length_ang": 1.934, "bond_order": 0.48, "charge": -0.69, "hydrogen_bonds_accepted": 0, "angle_from_the_leaving_atom": 87}]}, {"point": "intermediate 2", "what": "an adduct", "molecules": "GeSiH₇O₇F₃ + 2 H₂O", "free_energy_at_25_C_kJ_per_mol": {"ωB97M-V": -33.5, "PBE0-D3(BJ)": -27.1, "r²SCAN-D4": -48.3, "LC-ωPBE-D3(BJ)": -27.1, "ωB97M-V in C-PCM": -31.0}, "energy_without_thermal_terms_by_ωB97M-V_kJ_per_mol": -108.5, "centre": "Ge6", "centre's_charge": 1.83, "centre's_neighbours": [{"atoms": "Ge6–O5", "group": "O(Si), which leaves", "length_ang": 1.804, "bond_order": 0.63, "charge": -1.0, "hydrogen_bonds_accepted": 0}, {"atoms": "Ge6–F7", "group": "F", "length_ang": 1.795, "bond_order": 0.56, "charge": -0.61, "hydrogen_bonds_accepted": 0, "angle_from_the_leaving_atom": 96}, {"atoms": "Ge6–F8", "group": "F", "length_ang": 1.82, "bond_order": 0.53, "charge": -0.59, "hydrogen_bonds_accepted": 1, "angle_from_the_leaving_atom": 167}, {"atoms": "Ge6–F9", "group": "F", "length_ang": 1.807, "bond_order": 0.54, "charge": -0.59, "hydrogen_bonds_accepted": 1, "angle_from_the_leaving_atom": 97}, {"atoms": "Ge6–O10", "group": "OH(O)", "length_ang": 2.04, "bond_order": 0.38, "charge": -0.36, "hydrogen_bonds_accepted": 0, "angle_from_the_leaving_atom": 84}, {"atoms": "Ge6–O14", "group": "OH₂", "length_ang": 1.987, "bond_order": 0.42, "charge": -0.68, "hydrogen_bonds_accepted": 0, "angle_from_the_leaving_atom": 89}]}, {"point": "saddle 2", "what": "Between the two ends of its descents, H21 moves from O10 to O13 and H23 moves from O13 to O5.", "unstable_mode_per_cm": "528i", "that_mode_mostly_changes": ["O13–H23", "O5–H23"], "free_energy_at_25_C_kJ_per_mol": {"ωB97M-V": -10.9, "PBE0-D3(BJ)": -5.3, "r²SCAN-D4": -30.9, "LC-ωPBE-D3(BJ)": -5.6, "ωB97M-V in C-PCM": -7.4}, "energy_without_thermal_terms_by_ωB97M-V_kJ_per_mol": -77.1, "centre": "Ge6", "centre's_charge": 1.81, "centre's_neighbours": [{"atoms": "Ge6–O5", "group": "OH(Si), which leaves", "length_ang": 1.955, "bond_order": 0.45, "charge": -0.9, "hydrogen_bonds_accepted": 0}, {"atoms": "Ge6–F7", "group": "F", "length_ang": 1.824, "bond_order": 0.52, "charge": -0.6, "hydrogen_bonds_accepted": 0, "angle_from_the_leaving_atom": 87}, {"atoms": "Ge6–F8", "group": "F", "length_ang": 1.806, "bond_order": 0.55, "charge": -0.61, "hydrogen_bonds_accepted": 0, "angle_from_the_leaving_atom": 91}, {"atoms": "Ge6–F9", "group": "F", "length_ang": 1.809, "bond_order": 0.55, "charge": -0.61, "hydrogen_bonds_accepted": 0, "angle_from_the_leaving_atom": 175}, {"atoms": "Ge6–O10", "group": "O(O)", "length_ang": 1.895, "bond_order": 0.57, "charge": -0.51, "hydrogen_bonds_accepted": 1, "angle_from_the_leaving_atom": 89}, {"atoms": "Ge6–O14", "group": "OH₂", "length_ang": 1.978, "bond_order": 0.43, "charge": -0.69, "hydrogen_bonds_accepted": 0, "angle_from_the_leaving_atom": 86}], "other_changing_bonds": [{"atoms": "O5–H23", "length_ang": 1.204, "bond_order": 0.41}, {"atoms": "O13–H23", "length_ang": 1.213, "bond_order": 0.41}]}, {"point": "intermediate 3", "what": "an adduct", "molecules": "GeSiH₇O₇F₃ + 2 H₂O", "free_energy_at_25_C_kJ_per_mol": {"ωB97M-V": -22.3, "PBE0-D3(BJ)": -14.5, "r²SCAN-D4": -36.7, "LC-ωPBE-D3(BJ)": -15.2, "ωB97M-V in C-PCM": -20.7}, "energy_without_thermal_terms_by_ωB97M-V_kJ_per_mol": -96.2, "centre": "Ge6", "centre's_charge": 1.82, "centre's_neighbours": [{"atoms": "Ge6–O5", "group": "OH(Si), which leaves", "length_ang": 2.053, "bond_order": 0.35, "charge": -0.83, "hydrogen_bonds_accepted": 0}, {"atoms": "Ge6–F7", "group": "F", "length_ang": 1.801, "bond_order": 0.56, "charge": -0.61, "hydrogen_bonds_accepted": 0, "angle_from_the_leaving_atom": 178}, {"atoms": "Ge6–F8", "group": "F", "length_ang": 1.801, "bond_order": 0.55, "charge": -0.61, "hydrogen_bonds_accepted": 0, "angle_from_the_leaving_atom": 88}, {"atoms": "Ge6–F9", "group": "F", "length_ang": 1.794, "bond_order": 0.56, "charge": -0.61, "hydrogen_bonds_accepted": 0, "angle_from_the_leaving_atom": 85}, {"atoms": "Ge6–O10", "group": "O(O)", "length_ang": 1.884, "bond_order": 0.58, "charge": -0.52, "hydrogen_bonds_accepted": 0, "angle_from_the_leaving_atom": 85}, {"atoms": "Ge6–O14", "group": "OH₂", "length_ang": 1.954, "bond_order": 0.46, "charge": -0.69, "hydrogen_bonds_accepted": 0, "angle_from_the_leaving_atom": 89}]}, {"point": "saddle 3", "what": "Between the two ends of its descents, Ge6–O5 breaks.", "unstable_mode_per_cm": "61i", "that_mode_mostly_changes": ["O5–Ge6"], "free_energy_at_25_C_kJ_per_mol": {"ωB97M-V": 3.0, "PBE0-D3(BJ)": 8.7, "r²SCAN-D4": -12.3, "LC-ωPBE-D3(BJ)": 10.6, "ωB97M-V in C-PCM": 2.9}, "energy_without_thermal_terms_by_ωB97M-V_kJ_per_mol": -68.6, "centre": "Ge6", "centre's_charge": 1.86, "centre's_neighbours": [{"atoms": "Ge6–O5", "group": "OH(Si), which leaves", "length_ang": 2.761, "bond_order": 0.08, "charge": -0.89, "hydrogen_bonds_accepted": 1}, {"atoms": "Ge6–F7", "group": "F", "length_ang": 1.766, "bond_order": 0.61, "charge": -0.58, "hydrogen_bonds_accepted": 0, "angle_from_the_leaving_atom": 174}, {"atoms": "Ge6–F8", "group": "F", "length_ang": 1.802, "bond_order": 0.55, "charge": -0.6, "hydrogen_bonds_accepted": 0, "angle_from_the_leaving_atom": 91}, {"atoms": "Ge6–F9", "group": "F", "length_ang": 1.792, "bond_order": 0.57, "charge": -0.6, "hydrogen_bonds_accepted": 0, "angle_from_the_leaving_atom": 80}, {"atoms": "Ge6–O10", "group": "O(O)", "length_ang": 1.847, "bond_order": 0.65, "charge": -0.49, "hydrogen_bonds_accepted": 1, "angle_from_the_leaving_atom": 71}, {"atoms": "Ge6–O14", "group": "OH₂", "length_ang": 1.882, "bond_order": 0.55, "charge": -0.68, "hydrogen_bonds_accepted": 0, "angle_from_the_leaving_atom": 77}]}, {"point": "the products' complex", "molecules": "GeH₂O₃F₃⁻ + SiH₄O₄ + H₃O⁺ + H₂O", "free_energy_at_25_C_kJ_per_mol": {"ωB97M-V": -1.0, "PBE0-D3(BJ)": -4.7, "r²SCAN-D4": -19.5, "LC-ωPBE-D3(BJ)": 2.0, "ωB97M-V in C-PCM": 5.4}, "energy_without_thermal_terms_by_ωB97M-V_kJ_per_mol": -75.2, "centre": "Ge6", "centre's_charge": 1.87, "centre's_neighbours": [{"atoms": "Ge6–O5", "group": "OH(Si), which leaves", "length_ang": 4.0, "bond_order": 0, "charge": -0.89, "hydrogen_bonds_accepted": 1}, {"atoms": "Ge6–F7", "group": "F", "length_ang": 1.839, "bond_order": 0.49, "charge": -0.6, "hydrogen_bonds_accepted": 1}, {"atoms": "Ge6–F8", "group": "F", "length_ang": 1.773, "bond_order": 0.61, "charge": -0.58, "hydrogen_bonds_accepted": 0}, {"atoms": "Ge6–F9", "group": "F", "length_ang": 1.81, "bond_order": 0.55, "charge": -0.61, "hydrogen_bonds_accepted": 0}, {"atoms": "Ge6–O10", "group": "O(O)", "length_ang": 1.837, "bond_order": 0.66, "charge": -0.49, "hydrogen_bonds_accepted": 1}, {"atoms": "Ge6–O14", "group": "OH", "length_ang": 1.802, "bond_order": 0.7, "charge": -0.81, "hydrogen_bonds_accepted": 1}]}], "barrier": {"at_25_C_kJ_per_mol": {"ωB97M-V": 46.8, "PBE0-D3(BJ)": 42.8, "r²SCAN-D4": 40.9, "LC-ωPBE-D3(BJ)": 47.6, "ωB97M-V in C-PCM": 49.1}, "range_over_the_methods_kJ_per_mol": 8.2, "that_range_as_percent_of_ωB97M-V's_barrier": 18, "by_ωB97M-V_it_runs": "from intermediate 6, a side well that is reached more easily than that top, to saddle 3", "its_parts_by_ωB97M-V_kJ_per_mol": {"energy_in_a_vacuum": 75.0, "the_continuum": -19.8, "zero_point_energy": -8.3, "thermal_enthalpy": -0.6, "minus_T_times_entropy": 0.5}, "the_same_rise_by_the_structures'_B3LYP-D4_kJ_per_mol": 42.2}, "rates": [{"celsius": 25, "barrier_by_ωB97M-V_kJ_per_mol": 46.8, "log10_of_the_rate_per_second_with_1_mol_per_L_of_etchant": {"ωB97M-V": 4.6, "PBE0-D3(BJ)": 5.3, "r²SCAN-D4": 5.6, "LC-ωPBE-D3(BJ)": 4.5, "ωB97M-V in C-PCM": 4.2}}, {"celsius": 80, "barrier_by_ωB97M-V_kJ_per_mol": 47.1, "log10_of_the_rate_per_second_with_1_mol_per_L_of_etchant": {"ωB97M-V": 5.9, "PBE0-D3(BJ)": 6.5, "r²SCAN-D4": 6.8, "LC-ωPBE-D3(BJ)": 5.8, "ωB97M-V in C-PCM": 5.6}}], "another_path": {"mechanism": "associative: the centre takes a new group, and the bond breaks afterwards", "points": ["the reactants' complex", {"point": "held point 2", "what": "No lower saddle was found for this part, in which Ge6–O11 forms and H19 moves from O11 to O14. In its place this is the structure relaxed with Ge6–O11 held apart, from which DFT falls to the bonded side when it's let go.", "force_left_on_that_bond_eV_per_ang": 0.11, "free_energy_at_25_C_kJ_per_mol": {"ωB97M-V": 22.9, "PBE0-D3(BJ)": 20.2, "r²SCAN-D4": 17.5, "LC-ωPBE-D3(BJ)": 25.8, "ωB97M-V in C-PCM": 24.5}, "energy_without_thermal_terms_by_ωB97M-V_kJ_per_mol": -40.5, "centre": "Ge6", "centre's_charge": 2.02, "centre's_neighbours": [{"atoms": "Ge6–O5", "group": "O(Si), which leaves", "length_ang": 1.707, "bond_order": 0.84, "charge": -0.95, "hydrogen_bonds_accepted": 0}, {"atoms": "Ge6–F7", "group": "F", "length_ang": 1.734, "bond_order": 0.66, "charge": -0.53, "hydrogen_bonds_accepted": 1, "angle_from_the_leaving_atom": 115}, {"atoms": "Ge6–F8", "group": "F", "length_ang": 1.729, "bond_order": 0.68, "charge": -0.54, "hydrogen_bonds_accepted": 0, "angle_from_the_leaving_atom": 111}, {"atoms": "Ge6–F9", "group": "F", "length_ang": 1.725, "bond_order": 0.69, "charge": -0.54, "hydrogen_bonds_accepted": 0, "angle_from_the_leaving_atom": 111}, {"atoms": "Ge6–O11", "group": "OH(O)", "length_ang": 3.456, "bond_order": 0, "charge": -0.46, "hydrogen_bonds_accepted": 0, "angle_from_the_leaving_atom": 78}]}, {"point": "intermediate 4", "what": "an adduct", "molecules": "GeSiH₄O₆F₃⁻ + H₃O⁺ + 2 H₂O", "free_energy_at_25_C_kJ_per_mol": {"ωB97M-V": -14.5, "PBE0-D3(BJ)": -16.8, "r²SCAN-D4": -31.0, "LC-ωPBE-D3(BJ)": -10.7, "ωB97M-V in C-PCM": -0.5}, "energy_without_thermal_terms_by_ωB97M-V_kJ_per_mol": -91.2, "centre": "Ge6", "centre's_charge": 1.88, "centre's_neighbours": [{"atoms": "Ge6–O5", "group": "O(Si), which leaves", "length_ang": 1.77, "bond_order": 0.71, "charge": -0.98, "hydrogen_bonds_accepted": 0}, {"atoms": "Ge6–F7", "group": "F", "length_ang": 1.797, "bond_order": 0.56, "charge": -0.57, "hydrogen_bonds_accepted": 1, "angle_from_the_leaving_atom": 117}, {"atoms": "Ge6–F8", "group": "F", "length_ang": 1.801, "bond_order": 0.57, "charge": -0.61, "hydrogen_bonds_accepted": 0, "angle_from_the_leaving_atom": 94}, {"atoms": "Ge6–F9", "group": "F", "length_ang": 1.776, "bond_order": 0.61, "charge": -0.58, "hydrogen_bonds_accepted": 0, "angle_from_the_leaving_atom": 114}, {"atoms": "Ge6–O11", "group": "O(O)", "length_ang": 1.902, "bond_order": 0.54, "charge": -0.48, "hydrogen_bonds_accepted": 1, "angle_from_the_leaving_atom": 98}]}, {"point": "saddle 4", "what": "Between the two ends of its descents, Ge6–O14 forms.", "unstable_mode_per_cm": "125i", "that_mode_mostly_changes": ["Ge6–O14"], "free_energy_at_25_C_kJ_per_mol": {"ωB97M-V": -0.1, "PBE0-D3(BJ)": 1.0, "r²SCAN-D4": -14.9, "LC-ωPBE-D3(BJ)": 4.3, "ωB97M-V in C-PCM": 1.6}, "energy_without_thermal_terms_by_ωB97M-V_kJ_per_mol": -69.2, "centre": "Ge6", "centre's_charge": 1.86, "centre's_neighbours": [{"atoms": "Ge6–O5", "group": "O(Si), which leaves", "length_ang": 1.785, "bond_order": 0.68, "charge": -0.98, "hydrogen_bonds_accepted": 0}, {"atoms": "Ge6–F7", "group": "F", "length_ang": 1.793, "bond_order": 0.58, "charge": -0.58, "hydrogen_bonds_accepted": 0, "angle_from_the_leaving_atom": 144}, {"atoms": "Ge6–F8", "group": "F", "length_ang": 1.766, "bond_order": 0.61, "charge": -0.58, "hydrogen_bonds_accepted": 0, "angle_from_the_leaving_atom": 109}, {"atoms": "Ge6–F9", "group": "F", "length_ang": 1.801, "bond_order": 0.56, "charge": -0.6, "hydrogen_bonds_accepted": 0, "angle_from_the_leaving_atom": 93}, {"atoms": "Ge6–O10", "group": "O(O)", "length_ang": 1.902, "bond_order": 0.54, "charge": -0.47, "hydrogen_bonds_accepted": 1, "angle_from_the_leaving_atom": 85}, {"atoms": "Ge6–O14", "group": "OH₂", "length_ang": 3.116, "bond_order": 0.04, "charge": -0.76, "hydrogen_bonds_accepted": 1, "angle_from_the_leaving_atom": 80}]}, {"point": "intermediate 5", "what": "an adduct", "molecules": "GeSiH₆O₇F₃⁻ + H₃O⁺ + H₂O", "free_energy_at_25_C_kJ_per_mol": {"ωB97M-V": -18.9, "PBE0-D3(BJ)": -13.5, "r²SCAN-D4": -35.1, "LC-ωPBE-D3(BJ)": -12.8, "ωB97M-V in C-PCM": -7.3}, "energy_without_thermal_terms_by_ωB97M-V_kJ_per_mol": -97.3, "centre": "Ge6", "centre's_charge": 1.81, "centre's_neighbours": [{"atoms": "Ge6–O5", "group": "O(Si), which leaves", "length_ang": 1.822, "bond_order": 0.61, "charge": -1.0, "hydrogen_bonds_accepted": 0}, {"atoms": "Ge6–F7", "group": "F", "length_ang": 1.839, "bond_order": 0.51, "charge": -0.6, "hydrogen_bonds_accepted": 1, "angle_from_the_leaving_atom": 173}, {"atoms": "Ge6–F8", "group": "F", "length_ang": 1.802, "bond_order": 0.55, "charge": -0.62, "hydrogen_bonds_accepted": 0, "angle_from_the_leaving_atom": 94}, {"atoms": "Ge6–F9", "group": "F", "length_ang": 1.806, "bond_order": 0.54, "charge": -0.61, "hydrogen_bonds_accepted": 0, "angle_from_the_leaving_atom": 95}, {"atoms": "Ge6–O10", "group": "O(O)", "length_ang": 1.925, "bond_order": 0.51, "charge": -0.47, "hydrogen_bonds_accepted": 1, "angle_from_the_leaving_atom": 86}, {"atoms": "Ge6–O14", "group": "OH₂", "length_ang": 2.069, "bond_order": 0.35, "charge": -0.67, "hydrogen_bonds_accepted": 1, "angle_from_the_leaving_atom": 90}]}, {"point": "saddle 5", "what": "Between the two ends of its descents, H18 moves from O13 to O5.", "unstable_mode_per_cm": "429i", "that_mode_mostly_changes": ["O13–H18", "O5–H18"], "free_energy_at_25_C_kJ_per_mol": {"ωB97M-V": -20.5, "PBE0-D3(BJ)": -12.9, "r²SCAN-D4": -38.0, "LC-ωPBE-D3(BJ)": -14.5, "ωB97M-V in C-PCM": -10.6}, "energy_without_thermal_terms_by_ωB97M-V_kJ_per_mol": -87.3, "note": "By ωB97M-V, with the thermal terms, it lies under a neighbouring minimum, and so is no barrier from that side.", "centre": "Ge6", "centre's_charge": 1.82, "centre's_neighbours": [{"atoms": "Ge6–O5", "group": "OH(Si), which leaves", "length_ang": 1.94, "bond_order": 0.46, "charge": -0.89, "hydrogen_bonds_accepted": 0}, {"atoms": "Ge6–F7", "group": "F", "length_ang": 1.811, "bond_order": 0.55, "charge": -0.61, "hydrogen_bonds_accepted": 0, "angle_from_the_leaving_atom": 173}, {"atoms": "Ge6–F8", "group": "F", "length_ang": 1.798, "bond_order": 0.56, "charge": -0.61, "hydrogen_bonds_accepted": 0, "angle_from_the_leaving_atom": 89}, {"atoms": "Ge6–F9", "group": "F", "length_ang": 1.823, "bond_order": 0.51, "charge": -0.61, "hydrogen_bonds_accepted": 0, "angle_from_the_leaving_atom": 88}, {"atoms": "Ge6–O10", "group": "O(O)", "length_ang": 1.886, "bond_order": 0.57, "charge": -0.51, "hydrogen_bonds_accepted": 1, "angle_from_the_leaving_atom": 92}, {"atoms": "Ge6–O14", "group": "OH₂", "length_ang": 2.004, "bond_order": 0.41, "charge": -0.67, "hydrogen_bonds_accepted": 0, "angle_from_the_leaving_atom": 86}], "other_changing_bonds": [{"atoms": "O5–H18", "length_ang": 1.187, "bond_order": 0.43}, {"atoms": "O13–H18", "length_ang": 1.225, "bond_order": 0.4}]}, "intermediate 3", "saddle 3", "the products' complex"], "barrier_at_25_C_kJ_per_mol": {"ωB97M-V": 46.8, "PBE0-D3(BJ)": 42.8, "r²SCAN-D4": 40.9, "LC-ωPBE-D3(BJ)": 47.6, "ωB97M-V in C-PCM": 49.1}}, "other_minima": [{"point": "intermediate 6", "what": "an adduct", "molecules": "GeSiH₇O₆F₃ + H₂O₂ + H₂O", "free_energy_at_25_C_kJ_per_mol": {"ωB97M-V": -43.8, "PBE0-D3(BJ)": -34.1, "r²SCAN-D4": -53.2, "LC-ωPBE-D3(BJ)": -37.0, "ωB97M-V in C-PCM": -43.8}, "energy_without_thermal_terms_by_ωB97M-V_kJ_per_mol": -123.8, "centre": "Ge6", "centre's_charge": 1.84, "centre's_neighbours": [{"atoms": "Ge6–O5", "group": "O(Si), which leaves", "length_ang": 1.797, "bond_order": 0.62, "charge": -1.0, "hydrogen_bonds_accepted": 0}, {"atoms": "Ge6–F7", "group": "F", "length_ang": 1.829, "bond_order": 0.51, "charge": -0.58, "hydrogen_bonds_accepted": 1, "angle_from_the_leaving_atom": 95}, {"atoms": "Ge6–F8", "group": "F", "length_ang": 1.8, "bond_order": 0.56, "charge": -0.61, "hydrogen_bonds_accepted": 0, "angle_from_the_leaving_atom": 96}, {"atoms": "Ge6–F9", "group": "F", "length_ang": 1.804, "bond_order": 0.55, "charge": -0.61, "hydrogen_bonds_accepted": 0, "angle_from_the_leaving_atom": 168}, {"atoms": "Ge6–O13", "group": "OH₂", "length_ang": 2.013, "bond_order": 0.39, "charge": -0.67, "hydrogen_bonds_accepted": 0, "angle_from_the_leaving_atom": 85}, {"atoms": "Ge6–O14", "group": "OH₂", "length_ang": 1.974, "bond_order": 0.43, "charge": -0.68, "hydrogen_bonds_accepted": 0, "angle_from_the_leaving_atom": 86}]}, {"point": "intermediate 7", "what": "an adduct", "molecules": "GeSiH₅O₆F₃ + 3 H₂O", "free_energy_at_25_C_kJ_per_mol": {"ωB97M-V": -6.4, "PBE0-D3(BJ)": -8.7, "r²SCAN-D4": -20.6, "LC-ωPBE-D3(BJ)": -3.9, "ωB97M-V in C-PCM": -4.4}, "energy_without_thermal_terms_by_ωB97M-V_kJ_per_mol": -76.9, "centre": "Ge6", "centre's_charge": 1.92, "centre's_neighbours": [{"atoms": "Ge6–O5", "group": "O(Si), which leaves", "length_ang": 1.746, "bond_order": 0.75, "charge": -0.97, "hydrogen_bonds_accepted": 0}, {"atoms": "Ge6–F7", "group": "F", "length_ang": 1.784, "bond_order": 0.59, "charge": -0.6, "hydrogen_bonds_accepted": 0, "angle_from_the_leaving_atom": 96}, {"atoms": "Ge6–F8", "group": "F", "length_ang": 1.756, "bond_order": 0.63, "charge": -0.57, "hydrogen_bonds_accepted": 0, "angle_from_the_leaving_atom": 116}, {"atoms": "Ge6–F9", "group": "F", "length_ang": 1.761, "bond_order": 0.62, "charge": -0.57, "hydrogen_bonds_accepted": 0, "angle_from_the_leaving_atom": 120}, {"atoms": "Ge6–O10", "group": "OH(O)", "length_ang": 2.028, "bond_order": 0.39, "charge": -0.37, "hydrogen_bonds_accepted": 0, "angle_from_the_leaving_atom": 95}]}, {"point": "intermediate 8", "what": "an adduct", "molecules": "GeSiH₄O₅F₃⁻ + H₂O₂ + H₃O⁺ + H₂O", "free_energy_at_25_C_kJ_per_mol": {"ωB97M-V": -27.3, "PBE0-D3(BJ)": -30.1, "r²SCAN-D4": -41.0, "LC-ωPBE-D3(BJ)": -25.7, "ωB97M-V in C-PCM": -22.3}, "energy_without_thermal_terms_by_ωB97M-V_kJ_per_mol": -100.1, "centre": "Ge6", "centre's_charge": 1.89, "centre's_neighbours": [{"atoms": "Ge6–O5", "group": "O(Si), which leaves", "length_ang": 1.778, "bond_order": 0.68, "charge": -0.98, "hydrogen_bonds_accepted": 0}, {"atoms": "Ge6–F7", "group": "F", "length_ang": 1.818, "bond_order": 0.54, "charge": -0.62, "hydrogen_bonds_accepted": 0, "angle_from_the_leaving_atom": 93}, {"atoms": "Ge6–F8", "group": "F", "length_ang": 1.843, "bond_order": 0.48, "charge": -0.59, "hydrogen_bonds_accepted": 1, "angle_from_the_leaving_atom": 93}, {"atoms": "Ge6–F9", "group": "F", "length_ang": 1.772, "bond_order": 0.61, "charge": -0.58, "hydrogen_bonds_accepted": 0, "angle_from_the_leaving_atom": 115}, {"atoms": "Ge6–O14", "group": "OH", "length_ang": 1.805, "bond_order": 0.7, "charge": -0.82, "hydrogen_bonds_accepted": 1, "angle_from_the_leaving_atom": 120}]}], "ways_into_side_wells": [{"from": "intermediate 1", "to": "intermediate 6", "point": "saddle 6", "what": "Between the two ends of its descents, Ge6–O14 forms.", "unstable_mode_per_cm": "72i", "that_mode_mostly_changes": ["Ge6–O14"], "free_energy_at_25_C_kJ_per_mol": {"ωB97M-V": 2.1, "PBE0-D3(BJ)": 6.0, "r²SCAN-D4": -6.3, "LC-ωPBE-D3(BJ)": 8.7, "ωB97M-V in C-PCM": 6.2}, "energy_without_thermal_terms_by_ωB97M-V_kJ_per_mol": -76.5, "centre": "Ge6", "centre's_charge": 1.9, "centre's_neighbours": [{"atoms": "Ge6–O5", "group": "O(Si), which leaves", "length_ang": 1.76, "bond_order": 0.72, "charge": -0.97, "hydrogen_bonds_accepted": 0}, {"atoms": "Ge6–F7", "group": "F", "length_ang": 1.766, "bond_order": 0.62, "charge": -0.57, "hydrogen_bonds_accepted": 0, "angle_from_the_leaving_atom": 140}, {"atoms": "Ge6–F8", "group": "F", "length_ang": 1.79, "bond_order": 0.58, "charge": -0.6, "hydrogen_bonds_accepted": 0, "angle_from_the_leaving_atom": 93}, {"atoms": "Ge6–F9", "group": "F", "length_ang": 1.777, "bond_order": 0.58, "charge": -0.56, "hydrogen_bonds_accepted": 1, "angle_from_the_leaving_atom": 110}, {"atoms": "Ge6–O13", "group": "OH₂", "length_ang": 1.971, "bond_order": 0.45, "charge": -0.69, "hydrogen_bonds_accepted": 0, "angle_from_the_leaving_atom": 93}, {"atoms": "Ge6–O14", "group": "OH₂", "length_ang": 2.975, "bond_order": 0.06, "charge": -0.73, "hydrogen_bonds_accepted": 1, "angle_from_the_leaving_atom": 73}]}, {"from": "the reactants' complex", "to": "intermediate 7", "point": "held point 3", "what": "No lower saddle was found for this part, in which Ge6–O10 forms. In its place this is the structure relaxed with Ge6–O10 held apart, from which DFT falls to the bonded side when it's let go.", "force_left_on_that_bond_eV_per_ang": 0.07, "free_energy_at_25_C_kJ_per_mol": {"ωB97M-V": 15.8, "PBE0-D3(BJ)": 12.8, "r²SCAN-D4": 9.9, "LC-ωPBE-D3(BJ)": 17.7, "ωB97M-V in C-PCM": 17.2}, "energy_without_thermal_terms_by_ωB97M-V_kJ_per_mol": -48.4, "note": "By ωB97M-V, with the thermal terms, it lies under a neighbouring minimum, and so is no barrier from that side.", "centre": "Ge6", "centre's_charge": 2.0, "centre's_neighbours": [{"atoms": "Ge6–O5", "group": "O(Si), which leaves", "length_ang": 1.71, "bond_order": 0.84, "charge": -0.96, "hydrogen_bonds_accepted": 0}, {"atoms": "Ge6–F7", "group": "F", "length_ang": 1.731, "bond_order": 0.67, "charge": -0.54, "hydrogen_bonds_accepted": 0, "angle_from_the_leaving_atom": 116}, {"atoms": "Ge6–F8", "group": "F", "length_ang": 1.729, "bond_order": 0.68, "charge": -0.54, "hydrogen_bonds_accepted": 0, "angle_from_the_leaving_atom": 113}, {"atoms": "Ge6–F9", "group": "F", "length_ang": 1.731, "bond_order": 0.68, "charge": -0.54, "hydrogen_bonds_accepted": 0, "angle_from_the_leaving_atom": 110}, {"atoms": "Ge6–O10", "group": "OH(O)", "length_ang": 3.458, "bond_order": 0, "charge": -0.45, "hydrogen_bonds_accepted": 0, "angle_from_the_leaving_atom": 83}], "other_imaginary_modes_counted_as_real_per_cm": ["10i"]}], "net_reaction": {"about": "That bond's reaction with the neutral reagent, between separate molecules in the continuum with no explicit water, each at 1 mol/L but for water, which is pure. Against eight measured equilibria, ωB97M-V's net reactions are 28 kJ/mol (109%) too favourable for the four in which HF replaces a borate's OH, and 6 (47%) off on average for the rest.", "smiles": "OO + O[Si](O)(O)[O][Ge]([F])([F])[F] >> O[O][Ge]([F])([F])[F] + O[Si](O)(O)O", "free_energy_at_25_C_kJ_per_mol": {"ωB97M-V": 25.6, "PBE0-D3(BJ)": 26.1, "r²SCAN-D4": 21.3, "LC-ωPBE-D3(BJ)": 30.2, "CCSD(T)": 25.0, "ωB97M-V in C-PCM": 29.0}, "energy_without_thermal_terms_by_ωB97M-V_kJ_per_mol": 31.5}, "other_saddles_or_held_points": {"about": "These are the structures' own B3LYP-D4 energies, with no thermal terms, above the reactants' complex. None is on the paths above.", "list": [{"between": ["intermediate 8", "intermediate 1"], "is_a_saddle": true, "energy_kJ_per_mol": -41.9, "changing_bonds_ang": ["O–H 1.20", "O–H 1.22"]}, {"between": ["intermediate 2", "an adduct"], "is_a_saddle": true, "energy_kJ_per_mol": -21.5, "changing_bonds_ang": ["O–H 1.20", "O–H 1.21"]}, {"between": ["the products' complex", "an adduct"], "is_a_saddle": true, "energy_kJ_per_mol": -8.5, "changing_bonds_ang": ["O–Ge 2.91"]}, {"between": ["intermediate 8", "an adduct"], "is_a_saddle": true, "energy_kJ_per_mol": -5.3, "changing_bonds_ang": ["Ge–O 3.18"]}, {"between": ["the products' complex", "an adduct"], "is_a_saddle": false, "energy_kJ_per_mol": -4.4, "changing_bonds_ang": ["O–Ge 3.46"]}, {"between": ["an adduct", "an adduct"], "is_a_saddle": true, "energy_kJ_per_mol": 4.8, "changing_bonds_ang": ["O–H 1.23", "O–H 1.66", "O–H 1.19"]}, {"between": ["intermediate 7", "intermediate 4"], "is_a_saddle": true, "energy_kJ_per_mol": 21.5, "changing_bonds_ang": ["O–H 1.96"]}]}, "starts_in_the_search": 9250, "doubts": ["Some of these results are doubtful; see the notes after them."], "series": ["MF₃–OSi(OH)₃, in which what changes is the element M", "GeF₃–OSi(OH)₃ with each etchant"], "structures_ang": {"the separate cluster": ["O -0.431 0.231 -1.640", "Si -0.932 0.560 -0.124", "O -2.371 -0.083 0.269", "O -1.135 2.136 0.207", "O 0.266 -0.069 0.822", "Ge 1.712 -0.985 0.685", "F 2.953 -0.177 -0.208", "F 1.483 -2.523 -0.072", "F 2.355 -1.295 2.256", "H -0.976 0.481 -2.401", "H -2.523 -1.032 0.142", "H -0.402 2.755 0.065"], "the reactants' complex": ["O -1.882 1.405 -0.466", "Si -0.379 1.942 -0.753", "O 0.427 2.502 0.532", "O -0.416 3.183 -1.805", "O 0.515 0.672 -1.378", "Ge 0.340 -0.555 -2.568", "F 0.488 0.056 -4.181", "F 1.579 -1.746 -2.404", "F -1.175 -1.389 -2.520", "O -2.113 -0.875 0.891", "O -1.972 -0.674 2.310", "O 1.985 -0.864 0.860", "O -0.139 -2.582 0.485", "O 0.402 0.649 2.468", "H -1.990 0.555 0.045", "H 0.453 1.913 1.332", "H -0.913 3.097 -2.633", "H -1.397 -1.551 0.678", "H -1.128 -0.151 2.387", "H 2.053 -0.267 0.096", "H 2.889 -1.165 1.041", "H -0.100 -3.002 -0.388", "H 0.682 -2.040 0.555", "H 1.070 0.047 2.054", "H 0.722 0.840 3.363"], "held point 1": ["O 1.447 -1.993 -0.115", "Si 1.806 -0.431 0.103", "O 3.390 -0.275 0.445", "O 1.481 0.451 -1.222", "O 0.937 0.208 1.362", "Ge -0.352 -0.028 2.459", "F -0.885 1.479 3.113", "F 0.123 -0.991 3.817", "F -1.751 -0.815 1.810", "O -0.642 -0.316 -2.764", "O -1.685 -0.306 -1.771", "O 0.767 2.943 -0.885", "O -1.606 1.913 -0.113", "O -1.162 -2.609 -0.441", "H 0.505 -2.273 -0.246", "H 3.764 -0.746 1.205", "H 1.295 1.437 -1.105", "H 0.154 -0.022 -2.249", "H -1.560 -1.173 -1.302", "H 1.210 3.371 -0.136", "H -0.138 2.703 -0.556", "H -2.428 2.402 -0.268", "H -1.657 1.124 -0.701", "H -1.394 -3.455 -0.856", "H -1.620 -2.598 0.416"], "intermediate 1": ["O 1.813 -1.644 -0.798", "Si 1.829 -0.139 -0.186", "O 3.372 0.331 0.060", "O 1.040 0.841 -1.246", "O 1.136 -0.052 1.285", "Ge -0.385 -0.085 2.158", "F -0.721 1.356 3.123", "F -1.459 -1.467 1.862", "F 0.258 -0.911 3.613", "O -1.190 -0.079 -2.509", "O -1.936 -0.577 -1.385", "O -0.267 2.982 -0.136", "O -1.457 0.810 0.789", "O -0.661 -2.787 -0.597", "H 0.955 -2.135 -0.786", "H 3.972 0.395 -0.699", "H 0.708 1.709 -0.914", "H -0.359 0.271 -2.089", "H -1.524 -1.469 -1.201", "H 0.171 3.558 0.512", "H -0.771 3.575 -0.717", "H -1.092 1.699 0.497", "H -1.658 0.281 -0.052", "H -0.852 -3.680 -0.926", "H -0.922 -2.782 0.342"], "saddle 1": ["O -2.794 0.183 2.947", "Si -1.401 -0.092 2.148", "O -0.178 0.560 3.014", "O -1.256 -1.721 1.970", "O -1.433 0.447 0.620", "Ge -0.615 1.477 -0.562", "F -0.546 2.885 0.550", "F -1.774 2.188 -1.674", "F 0.997 1.960 -1.177", "O 1.662 0.109 0.918", "O 2.855 0.615 0.302", "O 0.875 0.161 -3.887", "O 0.461 -2.065 -0.201", "O -0.445 -0.092 -1.680", "H -3.009 1.084 3.234", "H 0.690 0.570 2.566", "H -1.199 -2.283 2.758", "H -0.167 -2.220 0.540", "H 2.475 1.219 -0.372", "H 0.748 -0.601 -4.476", "H 1.507 -0.761 0.472", "H 1.835 0.215 -3.751", "H 0.731 -2.933 -0.538", "H -0.119 -0.910 -1.187", "H 0.101 0.007 -2.534"], "intermediate 2": ["O -2.606 -0.620 -0.440", "Si -1.741 -1.282 0.795", "O -1.527 -2.898 0.626", "O -2.631 -1.016 2.139", "O -0.332 -0.498 0.782", "Ge 1.401 -0.834 0.408", "F 1.864 -1.330 2.070", "F 3.150 -0.784 -0.093", "F 1.175 -2.536 -0.155", "O 1.663 1.105 0.983", "O 2.994 1.644 0.935", "O 0.283 2.803 -0.190", "O -1.086 1.135 -1.843", "O 1.094 -0.218 -1.456", "H -3.535 -0.861 -0.575", "H -0.669 -3.165 0.248", "H -2.379 -1.459 2.964", "H -1.364 1.329 -2.751", "H 3.466 0.968 0.401", "H 1.063 1.828 0.470", "H -0.282 3.270 0.447", "H -0.330 2.315 -0.794", "H -1.784 0.562 -1.440", "H 1.854 0.220 -1.874", "H 0.258 0.324 -1.658"], "saddle 2": ["O -2.904 -0.879 0.103", "Si -1.852 -0.200 -0.937", "O -1.237 -1.259 -2.026", "O -2.625 0.961 -1.776", "O -0.544 0.440 -0.162", "Ge 0.304 -0.122 1.509", "F -0.494 -1.741 1.246", "F -1.114 0.460 2.463", "F 1.187 -0.748 2.958", "O 1.092 1.596 1.641", "O 2.504 1.538 1.909", "O 1.236 -2.324 -1.514", "O 0.531 2.502 -0.765", "O 1.815 -0.723 0.382", "H -2.508 -1.462 0.774", "H -1.842 -1.793 -2.565", "H -3.163 1.613 -1.301", "H -0.089 3.249 -0.834", "H 2.534 1.560 2.883", "H 0.348 -2.004 -1.802", "H 0.931 2.541 0.145", "H 1.598 -1.387 -0.380", "H -0.076 1.470 -0.570", "H 2.549 -1.095 0.899", "H 1.820 -2.194 -2.278"], "intermediate 3": ["O -1.645 2.003 1.609", "Si -1.609 0.696 0.647", "O -2.731 -0.360 1.154", "O -1.876 1.017 -0.934", "O -0.114 -0.039 0.684", "Ge 1.709 0.853 0.374", "F 3.321 1.592 0.058", "F 1.576 1.572 2.019", "F 2.392 -0.687 0.992", "O 0.700 2.317 -0.247", "O 0.433 2.304 -1.667", "O -0.091 -2.605 0.924", "O 0.749 -2.270 -1.713", "O 1.743 0.060 -1.412", "H -0.990 2.699 1.434", "H -2.839 -0.544 2.100", "H -2.717 1.420 -1.202", "H 1.303 -0.866 -1.540", "H -0.490 1.953 -1.680", "H -0.955 -2.986 1.155", "H 0.542 -2.973 1.562", "H -0.087 -1.048 0.832", "H 0.397 -2.533 -0.833", "H -0.016 -2.279 -2.311", "H 1.295 0.704 -2.007"], "saddle 3": ["O -0.622 2.583 0.690", "Si 0.017 1.316 1.490", "O 0.862 1.843 2.782", "O -1.093 0.269 2.098", "O 0.888 0.500 0.371", "Ge -0.283 -0.005 -2.078", "F -0.866 -0.353 -3.709", "F -1.917 0.388 -1.428", "F 1.417 -0.449 -2.431", "O 0.034 1.809 -1.925", "O 1.415 2.198 -1.927", "O 1.708 -2.093 0.301", "O -2.070 -1.870 0.695", "O -0.425 -1.656 -1.186", "H -0.603 2.506 -0.288", "H 1.469 2.591 2.673", "H -1.558 0.482 2.921", "H 1.575 -2.719 1.031", "H 1.733 1.841 -1.071", "H -1.174 -1.733 -0.450", "H 2.576 -2.307 -0.078", "H -2.993 -1.717 0.440", "H -1.818 -1.101 1.262", "H 1.299 -0.377 0.555", "H 0.429 -1.948 -0.739"], "the products' complex": ["O 0.993 1.973 3.075", "Si 0.710 0.953 1.839", "O -0.148 -0.353 2.380", "O -0.072 1.818 0.715", "O 2.044 0.352 1.098", "Ge 0.427 -0.510 -2.457", "F -1.261 0.212 -2.351", "F 0.233 -0.600 -4.217", "F 2.099 -1.191 -2.599", "O 0.942 1.094 -1.726", "O 2.348 1.264 -1.478", "O -3.069 0.191 -0.353", "O -1.622 -1.650 0.607", "O -0.133 -1.918 -1.481", "H 1.304 1.632 3.928", "H -0.668 -0.268 3.196", "H 0.135 1.616 -0.227", "H -3.017 1.002 0.179", "H 2.434 0.901 -0.562", "H -1.013 -1.802 -0.198", "H -2.480 0.348 -1.125", "H -2.280 -0.904 0.294", "H -1.053 -1.232 1.322", "H 2.560 -0.367 1.493", "H 0.587 -2.560 -1.355"], "held point 2": ["O 0.097 -2.040 0.353", "Si -0.230 -1.441 -1.115", "O 0.816 -0.278 -1.572", "O -0.311 -2.653 -2.200", "O -1.738 -0.780 -1.195", "Ge -3.022 -0.006 -0.379", "F -2.670 0.512 1.238", "F -4.393 -1.049 -0.231", "F -3.575 1.377 -1.249", "O 0.171 2.385 -1.572", "O -0.571 2.431 -0.335", "O 3.048 0.202 -0.194", "O -0.238 -0.450 2.499", "O 1.268 1.658 1.458", "H 0.014 -1.473 1.165", "H 1.676 -0.162 -1.082", "H 0.503 -3.099 -2.476", "H 0.334 1.416 -1.691", "H 0.120 2.195 0.351", "H 3.501 -0.554 0.213", "H 3.736 0.682 -0.683", "H -1.169 -0.173 2.473", "H -0.100 -0.830 3.381", "H 0.784 0.935 1.916", "H 1.949 1.194 0.926"], "intermediate 4": ["O 0.333 -2.103 0.343", "Si -0.204 -1.522 -1.080", "O 0.848 -0.416 -1.693", "O -0.405 -2.755 -2.132", "O -1.676 -0.840 -0.960", "Ge -2.469 0.608 -0.323", "F -2.348 0.906 1.446", "F -4.031 -0.227 0.002", "F -3.291 1.590 -1.554", "O -0.461 1.967 -1.718", "O -0.971 1.780 -0.383", "O 2.932 0.419 -0.152", "O -0.158 -0.466 2.507", "O 0.982 1.477 1.238", "H 0.190 -1.573 1.162", "H 1.668 -0.201 -1.185", "H 0.376 -3.219 -2.466", "H 0.097 1.155 -1.842", "H 0.218 1.635 0.564", "H 3.461 -0.239 0.330", "H 3.572 1.031 -0.552", "H -1.080 -0.148 2.448", "H 0.001 -0.699 3.435", "H 0.641 0.731 1.838", "H 1.774 1.108 0.728"], "saddle 4": ["O -1.764 -1.952 -0.591", "Si -2.063 -0.809 0.528", "O -3.431 -1.193 1.328", "O -2.336 0.680 -0.145", "O -0.809 -0.550 1.515", "Ge 0.940 -0.828 1.740", "F 2.505 -1.013 0.885", "F 1.319 -0.817 3.464", "F 0.749 -2.616 1.646", "O 1.101 1.054 1.519", "O 2.427 1.581 1.677", "O -0.181 2.154 -0.374", "O 0.979 1.267 -2.518", "O 0.709 -1.274 -1.336", "H -0.860 -1.873 -0.987", "H -3.539 -2.091 1.679", "H -3.054 0.793 -0.788", "H 1.876 1.606 -2.673", "H 2.903 1.229 0.901", "H 0.382 1.751 0.396", "H -1.067 1.669 -0.336", "H 0.268 1.871 -1.240", "H 0.498 1.413 -3.350", "H 1.588 -1.636 -1.149", "H 0.860 -0.417 -1.790"], "intermediate 5": ["O -1.865 -1.910 -0.701", "Si -2.106 -0.803 0.482", "O -3.440 -1.251 1.310", "O -2.454 0.694 -0.140", "O -0.813 -0.573 1.407", "Ge 0.989 -0.838 1.387", "F 2.815 -0.938 1.198", "F 1.133 -0.836 3.184", "F 0.882 -2.638 1.294", "O 1.144 1.077 1.262", "O 2.451 1.615 0.944", "O -0.355 2.246 -0.358", "O 1.047 1.183 -2.298", "O 0.933 -0.957 -0.678", "H -0.976 -1.896 -1.096", "H -3.499 -2.158 1.648", "H -3.203 0.803 -0.746", "H 1.912 1.597 -2.455", "H 3.019 0.814 0.979", "H 0.258 1.792 0.372", "H -1.227 1.738 -0.324", "H 0.094 1.978 -1.217", "H 0.672 1.009 -3.177", "H 1.554 -1.614 -1.036", "H 1.034 -0.136 -1.240"], "saddle 5": ["O -0.216 -3.215 0.992", "Si 0.044 -2.297 -0.328", "O 1.586 -2.659 -0.720", "O -1.027 -2.620 -1.512", "O -0.123 -0.689 0.065", "Ge -0.170 0.748 -1.238", "F -0.005 2.143 -2.380", "F -1.083 1.748 -0.055", "F 0.878 -0.289 -2.310", "O -1.642 -0.019 -2.133", "O -2.890 0.111 -1.424", "O 1.310 2.224 2.102", "O -0.094 -0.036 2.386", "O 1.534 1.368 -0.386", "H -1.119 -3.303 1.331", "H 1.971 -2.120 -1.430", "H -1.391 -1.810 -1.942", "H -0.133 -0.368 1.208", "H -3.251 0.944 -1.776", "H 0.389 0.835 2.415", "H 2.143 2.321 2.593", "H 0.840 3.068 2.209", "H -0.996 0.132 2.708", "H 1.457 1.738 0.547", "H 1.987 2.044 -0.921"], "intermediate 6": ["O -1.657 1.488 1.784", "Si -1.477 0.886 0.276", "O -2.612 -0.298 0.125", "O -1.618 2.066 -0.862", "O -0.090 0.182 -0.066", "Ge 1.527 -0.345 0.515", "F 0.899 -1.111 2.053", "F 1.947 1.185 1.363", "F 3.169 -1.045 0.773", "O -1.216 -2.820 1.755", "O -1.340 -2.715 0.325", "O 0.892 2.349 -2.117", "O 1.129 -2.062 -0.457", "O 2.229 0.346 -1.195", "H -1.163 2.281 2.042", "H -3.517 -0.164 0.444", "H -2.323 2.729 -0.809", "H -0.455 -2.224 1.956", "H -1.904 -1.904 0.209", "H -0.024 2.320 -1.759", "H 1.736 -2.791 -0.238", "H 0.794 2.314 -3.081", "H 0.195 -2.382 -0.272", "H 1.707 1.145 -1.576", "H 3.174 0.572 -1.189"], "intermediate 7": ["O 3.436 0.408 -0.773", "Si 1.873 0.052 -0.470", "O 1.697 -1.545 -0.266", "O 1.332 0.894 0.835", "O 1.084 0.612 -1.785", "Ge -0.469 1.037 -2.462", "F -0.057 0.668 -4.158", "F -0.723 2.737 -2.823", "F -1.787 -0.131 -2.467", "O -1.307 1.491 -0.672", "O -0.664 2.505 0.105", "O -1.910 -0.341 0.900", "O -0.765 -2.552 -0.365", "O 0.001 -0.350 2.813", "H 4.099 0.232 -0.088", "H 0.784 -1.952 -0.285", "H 0.935 0.406 1.603", "H -1.586 0.715 0.003", "H 0.146 2.029 0.451", "H -1.306 -0.328 1.688", "H -2.819 -0.292 1.238", "H -1.305 -1.862 0.079", "H -0.871 -3.347 0.180", "H -0.107 0.152 3.637", "H 0.289 -1.237 3.082"], "intermediate 8": ["O -0.044 -3.090 1.919", "Si -0.148 -1.697 1.082", "O -1.673 -1.140 1.320", "O -0.003 -1.915 -0.546", "O 1.021 -0.684 1.527", "Ge 1.861 0.825 1.103", "F 3.472 0.177 1.643", "F 0.311 1.650 0.545", "F 1.944 2.029 2.401", "O -2.317 1.970 0.841", "O -2.685 0.946 -0.103", "O -1.228 1.458 -2.361", "O 0.792 -0.031 -2.223", "O 2.473 1.075 -0.577", "H 0.819 -3.512 2.045", "H -2.032 -1.096 2.221", "H -0.578 -2.563 -0.985", "H -1.331 1.959 0.790", "H -2.409 0.114 0.362", "H -1.779 1.272 -3.138", "H -0.043 0.601 -2.312", "H 1.494 0.451 -1.669", "H 0.494 -0.799 -1.647", "H 3.383 0.746 -0.666", "H -1.793 1.254 -1.572"], "saddle 6": ["O -0.878 0.892 -1.978", "Si -1.351 1.216 -0.456", "O -1.938 2.738 -0.412", "O -2.585 0.242 0.050", "O -0.163 1.000 0.619", "Ge 1.043 0.047 1.478", "F 2.722 -0.480 1.324", "F 1.586 1.454 2.442", "F 0.293 -0.754 2.876", "O -1.880 -2.214 0.888", "O -2.066 -2.213 2.315", "O 1.212 -0.881 -2.007", "O 0.660 -1.579 0.431", "O 2.420 1.232 -0.878", "H -0.195 0.196 -2.127", "H -1.442 3.446 -0.849", "H -3.434 0.283 -0.417", "H -2.280 -1.347 0.601", "H -1.275 -1.732 2.643", "H 1.624 -1.411 -2.706", "H 0.875 -1.475 -0.553", "H 1.846 -0.158 -1.762", "H -0.282 -1.910 0.523", "H 2.109 2.067 -1.263", "H 3.379 1.340 -0.781"], "held point 3": ["O 2.189 0.087 -1.455", "Si 0.646 -0.209 -1.058", "O 0.012 -1.100 -2.246", "O -0.238 1.146 -0.818", "O 0.646 -1.075 0.364", "Ge -0.080 -1.196 1.907", "F -0.740 0.272 2.543", "F -1.332 -2.387 1.964", "F 1.097 -1.707 3.069", "O -2.946 -0.302 0.192", "O -2.934 0.860 -0.662", "O 3.349 1.640 0.467", "O 0.818 2.646 1.089", "O -2.386 -2.224 -1.680", "H 2.710 0.642 -0.822", "H -0.863 -1.541 -2.096", "H 0.089 1.770 -0.102", "H -2.822 -1.043 -0.452", "H -1.963 1.056 -0.734", "H 4.009 2.295 0.185", "H 3.789 1.120 1.159", "H 0.522 2.284 1.939", "H 1.759 2.369 1.004", "H -3.010 -2.273 -2.422", "H -2.326 -3.131 -1.336"]}, "notes_on_the_results": {"doubts": ["By ωB97M-V, the way into intermediate 6 is within 4 kJ/mol of the highest top still to be crossed, so it's uncertain whether that minimum is reached. Without it the barrier is 36 kJ/mol."]}, "run_times": ["search by a learned potential (OrbMol-v2) plus a model of solvation (25 atoms): 919 s on 32 vCPUs (AMD EPYC).", "convergence of saddles, with the descents to their ends, by B3LYP-D4 in C-PCM water, in PySCF, 19 runs (25 atoms): 60 to 1,008 s each on 16 vCPUs (AMD EPYC, Intel Xeon).", "relaxation of the lowest candidates by B3LYP-D4 in C-PCM water, in PySCF, 11 runs (25 atoms): 164 to 1,607 s each on 16 vCPUs (AMD EPYC, Intel Xeon).", "vibrations by B3LYP-D4 in C-PCM water, in PySCF, 19 runs (25 atoms): 451 to 1,406 s each on 32 vCPUs (AMD EPYC, Intel Xeon).", "def2-TZVPD single points in PySCF, in four functionals in SMD water, and in ωB97M-V also in C-PCM and a vacuum, 25 runs (25 atoms): 535 to 914 s each on 8 vCPUs (AMD EPYC, Intel Xeon).", "search by a learned potential (OrbMol-v2) plus a model of solvation, 3 runs (12 to 13 atoms): 94 to 167 s each on 16 vCPUs (AMD EPYC, Intel Xeon).", "relaxation of the lowest candidates by B3LYP-D4 in C-PCM water, in PySCF (12 atoms): 266 s on 8 vCPUs (AMD EPYC).", "vibrations by B3LYP-D4 in C-PCM water, in PySCF (12 atoms): 109 s on 16 vCPUs (AMD EPYC).", "relaxation of the lowest candidates by B3LYP-D4 in C-PCM water, in PySCF, 4 runs (4 to 13 atoms): 19 to 130 s each on 4 vCPUs (AMD EPYC).", "vibrations by B3LYP-D4 in C-PCM water, in PySCF, 4 runs (4 to 13 atoms): 13 to 184 s each on 4 vCPUs (AMD EPYC, Intel Xeon).", "search by a learned potential (OrbMol-v2) plus a model of solvation, 3 runs (4 to 9 atoms): 60 to 208 s each on 4 vCPUs (AMD EPYC).", "def2-TZVPD single points in PySCF, in four functionals in SMD water, and in ωB97M-V also in C-PCM and a vacuum, 5 runs (4 to 13 atoms): 22 to 450 s each on 4 vCPUs (AMD EPYC, Intel Xeon)."]}